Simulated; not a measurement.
{"material": "amorphous SiO₂/largely crystalline HfO₂ with an oxide layer of 50% Al and 50% Dy", "family": "dipole layers between amorphous silica and largely crystalline hafnia", "design": {"dopant": "Al", "codopant": "Dy", "share": 50}, "added_cations_1e14_per_cm2": {"Al": 3.63, "Dy": 3.63}, "method": "Learned potentials made this structure. NEP89 quenched the two films, and PET-MAD relaxed them, and then, with every mass set to 25 u, melted the middle of the stack at 5000 K, held it at 3200 K for 4.5 ps, cooled it to 1400 K in 9 ps and then to 100 K, and relaxed it. r²SCAN in our DFT code at 500 eV (PAW, Γ point, dipole correction) then relaxed it for up to 12 steps, towards 0.12 eV/Å. Atoms tagged 0 stayed where the potentials put them, and those tagged 2 moved as one body. The undoped stacks' and crystalline oxides' values were calculated beforehand in our DFT code, with the same PAW files. A threshold shift is the vacuum step of a blank, which is the same stack with a layer of HfO₂, less this stack's. The learned potential is poor for open 4f shells, so it melted Y in place of Dy, and only the DFT relaxation tells the two apart. There Dy is trivalent, with its 4f electrons held in the core, so their levels are left out of the gap.", "check_against_measurements": "This method missed its check: for six elements, differences between mean shifts were 0.32 V off, where 0.25 was allowed and predicting no change gives 0.44. That supports a large change's direction, and not its size. The other quantities are unchecked. Measured with Al alone, in other stacks: +40 mV for each 10¹⁴/cm² (Suarez-Segovia et al., IEEE Electron Device Letters), and +0.12 V for 0.56 nm of its oxide (Zheng et al., IEEE Transactions on Electron Devices, 2022). Measured with Dy alone, in other stacks: about −0.25 V from a 1 nm cap, of which an unknown share reached the interface (Van Elshocht et al., Journal of Vacuum Science and Technology B 27, 209, 2009).", "limits": "There is no silicon channel, gate metal or fixed charge, and the layer was put at the interface by hand. The potentials have no explicit long-range electrostatics. PET-MAD's energies favour large dipoles more than r²SCAN's do, so it probably exaggerates differences between layers. The slab's free faces can set its gap. The melt's height is fixed by an assumed volume for each oxide, which the added thickness mostly repeats.", "note": "This is one small glass. Its step scatters from glass to glass by 0.6 to 1.2 V, depending on the layer, so only the mean of many is a prediction. A state's shares are as our DFT code divides it among the atoms, and another division would give other shares.", "caution": "Some of these results are doubtful; see the notes after them.", "zero_of_the_shifts": "The blank only adds HfO₂ to HfO₂, which should shift nothing, yet its vacuum step lies 0.26 ± 0.05 V from that of the stack with no layer, for an unknown cause. So the zero of these shifts is unsure by about that much, and those from the blank were mostly more negative than the measured ones. This layer's mean shift is negative from the blank and positive from the stack with no layer, so the calculation doesn't show which way it moves a threshold.", "threshold_shift_of_all_cells_V": {"mean": -0.203, "standard_error": 0.077, "cells": 127, "mean_from_the_stack_with_no_layer": 0.067}, "r2SCAN": {"vacuum_step_hafnia_less_silica_eV": -1.007, "slab_gap_eV": 4.108, "highest_filled_state_shares": {"O": 0.93, "Si": 0.0, "Hf": 0.05, "Dy": 0.02, "Al": 0.0}, "lowest_empty_state_shares": {"O": 0.39, "Si": 0.0, "Hf": 0.61, "Dy": 0.0, "Al": 0.0}, "threshold_shift_V": -0.332, "largest_force_left_eV_per_angstrom": 0.091, "dopants": {"Al": {"effective_coordination_number": 4.24, "oxygen_bond_angstrom": 1.807, "share_of_its_oxygens_on_Si": 0.35, "share_of_its_oxygens_on_Hf": 0.65}, "Dy": {"effective_coordination_number": 4.97, "oxygen_bond_angstrom": 2.243, "share_of_its_oxygens_on_Si": 0.67, "share_of_its_oxygens_on_Hf": 0.33}}, "Si_O_Si_bridges": 40, "oxygens_on_one_Si": 16, "O_O_bonds": 0}, "structure_from_the_learned_potentials": {"cell_angstrom": [10.5, 10.5, 29.0], "elements": "O Si O O O O Si O O O Si O O O Si O O Si O Si O Si O O O Si O Si Si O Si Si O O O O Si O O O O O Si O O O O O Si Si Si Si O O O O O O O O Si O O Si Si Si O O Si O Si O Hf O O O Hf Hf Hf O O O Hf Hf O O O Hf Hf O O Hf O O O O Hf O O Hf Hf Hf O O O O O O Hf O Hf O O O O O Hf O Hf Hf O Hf O Hf O O O O O O Hf O Hf O O O O O Hf Hf O O O O O O O Dy Dy O O O O Al Al O O Al Dy O O O Al Dy", "tags": "10101111011001011011101010001011110111000010000100101010010000010110110022222221112212211212111112211222112221112121212121212121221122121211121111111111111111111111", "positions_angstrom": [[8.627, 2.994, 13.493], [9.276, 6.598, 8.927], [3.38, 8.521, 11.531], [2.996, 5.014, 5.21], [7.985, 2.455, 10.928], [7.925, 8.819, 12.959], [10.174, 5.812, 11.617], [9.367, 0.181, 12.009], [1.563, 6.036, 6.941], [9.058, 6.396, 10.525], [0.378, 0.695, 11.748], [9.256, 2.443, 7.495], [2.486, 1.594, 8.935], [7.113, 0.66, 13.649], [8.118, 1.306, 7.384], [6.88, 0.118, 11.143], [4.71, 5.243, 12.609], [5.619, 5.34, 8.481], [3.666, 0.544, 11.441], [2.972, 9.773, 10.611], [7.205, 6.912, 14.639], [3.418, 9.474, 7.464], [3.948, 3.599, 17.964], [8.483, 7.932, 8.409], [2.215, 8.072, 14.148], [4.455, 5.193, 5.913], [5.246, 6.572, 5.551], [1.819, 4.564, 6.278], [7.484, 0.686, 15.282], [4.248, 5.209, 7.571], [2.098, 8.039, 15.779], [1.514, 2.612, 9.783], [9.814, 4.209, 11.476], [0.373, 1.828, 10.59], [0.328, 7.123, 8.874], [6.503, 7.026, 11.974], [7.841, 10.318, 12.432], [2.721, 3.078, 10.849], [0.644, 3.569, 8.782], [4.739, 2.2, 7.627], [10.146, 8.079, 6.5], [4.772, 8.794, 6.889], [6.728, 7.81, 13.411], [6.522, 4.073, 7.962], [7.016, 1.912, 6.35], [3.622, 9.763, 9.067], [6.17, 6.789, 8.009], [5.383, 2.242, 10.469], [5.922, 2.996, 6.871], [5.887, 7.631, 6.636], [6.842, 1.511, 10.304], [8.675, 8.676, 6.983], [0.745, 1.415, 13.184], [8.685, 10.321, 7.032], [1.382, 10.065, 11.08], [0.257, 4.085, 6.175], [2.465, 3.141, 6.799], [5.374, 8.604, 13.749], [2.119, 8.528, 7.317], [7.323, 1.287, 8.798], [10.026, 3.853, 7.628], [3.101, 0.407, 6.731], [5.366, 3.873, 5.611], [5.946, 5.572, 11.646], [0.922, 7.451, 7.38], [8.458, 3.549, 11.986], [7.111, 4.499, 12.145], [9.201, 5.213, 8.028], [4.017, 2.163, 11.367], [5.538, 5.351, 10.083], [3.167, 1.871, 7.479], [7.318, 8.254, 6.146], [9.717, 2.457, 22.26], [8.362, 9.46, 23.721], [3.112, 5.956, 23.73], [8.362, 5.956, 23.722], [9.73, 5.955, 22.253], [7.061, 4.204, 23.36], [9.73, 9.458, 22.252], [6.973, 6.258, 20.127], [0.373, 3.33, 15.155], [7.0, 9.567, 19.051], [1.815, 7.706, 23.36], [7.067, 7.707, 23.352], [4.15, 5.845, 20.049], [8.304, 0.72, 21.77], [5.912, 2.458, 23.788], [0.281, 5.359, 14.814], [8.23, 7.751, 19.547], [3.054, 4.199, 21.779], [9.092, 0.894, 15.29], [1.808, 0.708, 23.368], [9.365, 5.864, 16.285], [4.647, 7.608, 18.369], [7.008, 7.164, 17.657], [6.84, 9.942, 16.127], [5.656, 9.216, 17.562], [0.66, 2.457, 23.79], [5.583, 4.204, 21.976], [5.72, 3.268, 17.144], [0.281, 2.534, 18.583], [4.478, 5.957, 22.258], [0.334, 4.204, 21.977], [5.922, 5.962, 23.78], [1.699, 2.351, 19.964], [9.409, 2.458, 20.169], [3.066, 7.709, 21.776], [5.582, 0.711, 21.976], [4.466, 2.458, 22.267], [9.472, 5.98, 19.927], [3.116, 0.731, 19.611], [6.298, 4.64, 18.507], [5.923, 9.455, 23.782], [7.07, 2.306, 18.932], [5.593, 7.708, 21.964], [4.294, 2.505, 12.914], [7.061, 0.709, 23.359], [9.58, 0.77, 18.23], [4.477, 9.458, 22.26], [0.251, 9.604, 18.338], [3.104, 2.46, 23.748], [3.109, 7.812, 19.712], [8.305, 4.198, 21.771], [7.962, 4.227, 19.627], [0.671, 5.96, 23.784], [1.607, 6.866, 18.963], [3.111, 9.46, 23.732], [1.802, 9.502, 19.569], [0.334, 0.711, 21.977], [3.053, 0.72, 21.781], [3.028, 3.993, 19.588], [1.347, 4.295, 18.351], [1.809, 4.204, 23.366], [8.354, 2.458, 23.739], [9.691, 7.894, 18.106], [0.344, 7.707, 21.967], [4.235, 2.369, 20.189], [8.317, 7.709, 21.766], [8.111, 0.771, 19.636], [0.056, 5.921, 18.084], [9.425, 9.472, 20.118], [0.67, 9.454, 23.783], [3.548, 8.764, 16.208], [4.469, 3.406, 15.476], [6.702, 4.654, 15.974], [1.192, 6.115, 11.29], [1.364, 6.629, 16.195], [6.075, 3.543, 14.093], [2.671, 2.904, 14.477], [4.238, 9.55, 20.203], [4.224, 0.193, 17.809], [1.701, 0.956, 17.838], [2.958, 0.75, 15.091], [7.584, 6.19, 16.171], [2.767, 0.001, 16.646], [2.06, 5.034, 13.983], [9.896, 6.098, 13.209], [9.945, 2.069, 14.315], [3.677, 9.736, 13.598], [6.685, 2.004, 15.783], [1.231, 9.264, 16.526], [9.346, 4.068, 18.205], [5.69, 6.243, 18.911], [2.831, 6.511, 12.542]]}, "structure_after_r2SCAN": {"cell_angstrom": [10.5, 10.5, 29.0], "elements": "O Si O O O O Si O O O Si O O O Si O O Si O Si O Si O O O Si O Si Si O Si Si O O O O Si O O O O O Si O O O O O Si Si Si Si O O O O O O O O Si O O Si Si Si O O Si O Si O Hf O O O Hf Hf Hf O O O Hf Hf O O O Hf Hf O O Hf O O O O Hf O O Hf Hf Hf O O O O O O Hf O Hf O O O O O Hf O Hf Hf O Hf O Hf O O O O O O Hf O Hf O O O O O Hf Hf O O O O O O O Dy Dy O O O O Al Al O O Al Dy O O O Al Dy", "tags": "10101111011001011011101010001011110111000010000100101010010000010110110022222221112212211212111112211222112221112121212121212121221122121211121111111111111111111111", "positions_angstrom": [[8.655, 2.979, 13.452], [9.276, 6.598, 8.927], [3.318, 8.422, 11.445], [2.996, 5.014, 5.21], [7.844, 2.298, 11.035], [7.898, 8.738, 12.902], [10.161, 5.675, 11.52], [9.298, 0.021, 11.791], [1.563, 6.036, 6.941], [9.048, 6.371, 10.509], [0.295, 0.579, 11.609], [9.256, 2.443, 7.495], [2.486, 1.594, 8.935], [7.108, 0.616, 13.487], [8.118, 1.306, 7.384], [6.781, -0.046, 11.03], [4.712, 5.164, 12.599], [5.619, 5.34, 8.481], [3.561, 0.456, 11.434], [2.909, 9.694, 10.561], [7.138, 6.758, 14.463], [3.418, 9.474, 7.464], [3.882, 3.665, 17.749], [8.483, 7.932, 8.409], [2.152, 7.948, 13.968], [4.455, 5.193, 5.913], [5.246, 6.572, 5.551], [1.819, 4.564, 6.278], [7.459, 0.595, 15.124], [4.248, 5.209, 7.571], [2.009, 7.96, 15.592], [1.471, 2.574, 9.77], [9.737, 4.095, 11.306], [0.308, 1.727, 10.468], [0.328, 7.123, 8.874], [6.435, 6.999, 11.848], [7.791, 10.206, 12.296], [2.646, 3.003, 10.883], [0.644, 3.569, 8.782], [4.739, 2.2, 7.627], [10.146, 8.079, 6.5], [4.772, 8.794, 6.889], [6.681, 7.737, 13.303], [6.522, 4.073, 7.962], [7.016, 1.912, 6.35], [3.622, 9.763, 9.067], [6.17, 6.789, 8.009], [5.282, 2.099, 10.367], [5.922, 2.996, 6.871], [5.887, 7.631, 6.636], [6.753, 1.394, 10.279], [8.675, 8.676, 6.983], [0.643, 1.3, 13.04], [8.685, 10.321, 7.032], [1.312, 9.959, 10.948], [0.257, 4.085, 6.175], [2.465, 3.141, 6.799], [5.345, 8.535, 13.672], [2.119, 8.528, 7.317], [7.323, 1.287, 8.798], [10.026, 3.853, 7.628], [3.101, 0.407, 6.731], [5.366, 3.873, 5.611], [5.92, 5.517, 11.615], [0.922, 7.451, 7.38], [8.416, 3.473, 11.935], [7.116, 4.474, 12.069], [9.201, 5.213, 8.028], [3.955, 2.058, 11.314], [5.466, 5.292, 10.067], [3.167, 1.871, 7.479], [7.318, 8.254, 6.146], [9.619, 2.458, 21.994], [8.264, 9.462, 23.455], [3.013, 5.957, 23.465], [8.264, 5.957, 23.456], [9.632, 5.956, 21.988], [6.962, 4.205, 23.094], [9.632, 9.459, 21.986], [6.9, 6.249, 19.916], [0.38, 3.182, 15.097], [6.918, 9.538, 18.818], [1.717, 7.707, 23.095], [6.969, 7.708, 23.086], [4.099, 5.839, 19.818], [8.205, 0.722, 21.504], [5.814, 2.46, 23.523], [0.255, 5.21, 14.705], [8.137, 7.735, 19.292], [2.956, 4.2, 21.514], [9.069, 0.76, 15.144], [1.709, 0.71, 23.102], [9.317, 5.807, 16.085], [4.595, 7.567, 18.122], [6.98, 7.082, 17.46], [6.795, 9.84, 15.929], [5.556, 9.197, 17.355], [0.561, 2.458, 23.524], [5.484, 4.205, 21.71], [5.678, 3.183, 17.013], [0.182, 2.516, 18.288], [4.379, 5.958, 21.992], [0.236, 4.205, 21.711], [5.824, 5.963, 23.514], [1.588, 2.348, 19.675], [9.306, 2.447, 19.901], [2.968, 7.71, 21.51], [5.483, 0.712, 21.71], [4.367, 2.459, 22.001], [9.382, 5.952, 19.698], [3.022, 0.742, 19.352], [6.217, 4.598, 18.338], [5.825, 9.456, 23.516], [6.961, 2.254, 18.675], [5.494, 7.709, 21.698], [4.32, 2.42, 12.825], [6.962, 0.71, 23.093], [9.477, 0.763, 17.962], [4.379, 9.459, 21.994], [0.142, 9.602, 18.077], [3.005, 2.461, 23.483], [3.035, 7.791, 19.455], [8.206, 4.199, 21.506], [7.892, 4.223, 19.405], [0.572, 5.961, 23.518], [1.571, 6.709, 18.828], [3.013, 9.461, 23.466], [1.722, 9.447, 19.257], [0.235, 0.712, 21.711], [2.954, 0.721, 21.515], [2.898, 4.032, 19.316], [1.25, 4.246, 18.028], [1.711, 4.205, 23.101], [8.256, 2.46, 23.474], [9.652, 7.859, 17.889], [0.246, 7.708, 21.701], [4.12, 2.368, 19.916], [8.219, 7.71, 21.501], [8.034, 0.752, 19.386], [-0.021, 5.884, 17.885], [9.345, 9.479, 19.852], [0.571, 9.455, 23.517], [3.453, 8.709, 16.012], [4.452, 3.255, 15.336], [6.671, 4.542, 15.834], [1.186, 5.915, 11.173], [1.307, 6.554, 16.044], [6.075, 3.427, 13.982], [2.674, 2.812, 14.337], [4.154, 9.554, 19.926], [4.149, 0.198, 17.55], [1.611, 0.913, 17.579], [2.878, 0.662, 14.878], [7.534, 6.083, 16.0], [2.671, -0.06, 16.434], [2.028, 4.927, 13.869], [9.878, 5.934, 13.106], [9.931, 1.961, 14.222], [3.614, 9.609, 13.484], [6.678, 1.908, 15.649], [1.136, 9.199, 16.289], [9.245, 4.053, 17.966], [5.619, 6.205, 18.701], [2.807, 6.379, 12.431]]}, "notes_on_the_results": {"known_limit": "Where our DFT code holds a lanthanide's 4f shell in the core, it uses pslibrary's PAW files with an added f projector. That projector was set by agreement with VASP, so a repeat in VASP isn't wholly independent. "}, "run_times": ["melt and quench of 2 cells with the learned potential PET-MAD, 64 runs (164 atoms): 2,225 to 6,183 s each on 4 vCPUs (AMD EPYC, Intel Xeon).", "r²SCAN relaxation in our DFT code, 128 runs (164 atoms): 113 to 864 s each on 16 vCPUs (AMD EPYC, Intel Xeon).", "HSE06 single point in our DFT code, 4 runs (164 atoms): 510 to 821 s each on 16 vCPUs (AMD EPYC, Intel Xeon)."]}